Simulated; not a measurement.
{"material": "amorphous SiO₂/largely crystalline HfO₂ with an oxide layer of 50% Al and 50% Ca, at 3.6×10¹⁴ cations/cm²", "family": "thinner and thicker dipole layers between amorphous silica and largely crystalline hafnia", "design": {"dopant": "Al", "codopant": "Ca", "share": 50, "cations": 4}, "added_cations_1e14_per_cm2": {"Al": 1.81, "Ca": 1.81}, "method": "Learned potentials made this structure. NEP89 quenched the two films, and PET-MAD relaxed them, and then, with every mass set to 25 u, melted the middle of the stack at 5000 K, held it at 3200 K for 4.5 ps, cooled it to 1400 K in 9 ps and then to 100 K, and relaxed it. r²SCAN at 500 eV (PAW, Γ point, dipole correction) then relaxed it for up to 12 steps, towards 0.12 eV/Å. Atoms tagged 0 stayed where the potentials put them, and those tagged 2 moved as one body. The undoped stacks' and crystalline oxides' values were calculated beforehand in the DFT code, with the same PAW files. A threshold shift is the vacuum step of a blank, which is the same stack with a layer of HfO₂, less this stack's. The blank's layer has as many cations as this one. What HSE06 adds to the blank is taken from a blank with eight. No cell was tested for whether bonds still join the silica to the hafnia.", "check_against_measurements": "At this dose the method failed its check. With La, Al and Y, mean shifts from the blank were 0.165 V off, where predicting no shift gives 0.166, though the three came out in the measured order. From the stack with no layer, which wasn't the check's zero, they were 0.05 V off. The measured values were interpolated or scaled from other doses, and the other elements and quantities are unchecked at this one. Measured with Al alone, in other stacks: +40 mV for each 10¹⁴/cm² (Suarez-Segovia et al., IEEE Electron Device Letters), and +0.12 V for 0.56 nm of its oxide (Zheng et al., IEEE Transactions on Electron Devices, 2022). No measured shift was compared for Ca.", "limits": "There is no silicon channel, gate metal or fixed charge, and the layer was put at the interface by hand. The potentials have no explicit long-range electrostatics. PET-MAD's energies favour large dipoles more than r²SCAN's do, so it probably exaggerates differences between layers. The slab's free faces can set its gap. The melt's height is fixed by an assumed volume for each oxide, which the added thickness mostly repeats.", "note": "This is one small glass. Its step scatters from glass to glass by 0.6 to 1.2 V, depending on the layer, so only the mean of many is a prediction. A state's shares are as the DFT code divides it among the atoms, and another division would give other shares.", "zero_of_the_shifts": "The blank only adds HfO₂ to HfO₂, which should shift nothing, yet its vacuum step lies 0.21 ± 0.05 V from that of the stack with no layer, for an unknown cause. So the zero of these shifts is unsure by about that much, and those from the blank were mostly more negative than the measured ones.", "threshold_shift_of_all_cells_V": {"mean": -0.305, "standard_error": 0.076, "cells": 128, "mean_from_the_stack_with_no_layer": -0.091}, "r2SCAN": {"vacuum_step_hafnia_less_silica_eV": -1.202, "slab_gap_eV": 4.578, "highest_filled_state_shares": {"O": 0.95, "Si": 0.0, "Hf": 0.05, "Al": 0.0, "Ca": 0.0}, "lowest_empty_state_shares": {"O": 0.39, "Si": 0.0, "Hf": 0.6, "Al": 0.0, "Ca": 0.0}, "threshold_shift_V": -0.5, "largest_force_left_eV_per_angstrom": 0.068, "dopants": {"Al": {"effective_coordination_number": 3.96, "oxygen_bond_angstrom": 1.792, "share_of_its_oxygens_on_Si": 0.12, "share_of_its_oxygens_on_Hf": 0.88}, "Ca": {"effective_coordination_number": 4.49, "oxygen_bond_angstrom": 2.298, "share_of_its_oxygens_on_Si": 0.5, "share_of_its_oxygens_on_Hf": 0.8}}, "Si_O_Si_bridges": 44, "oxygens_on_one_Si": 8, "O_O_bonds": 0}, "structure_from_the_learned_potentials": {"cell_angstrom": [10.5, 10.5, 27.0], "elements": "O Si Si O O Si Si O O Si O O Si O O O O O Si O O O O O O O O O Si O O Si O O O Si Si O O O Si O O O Si O O Si O O Si Si Si O Si O O O O Si O O Si Si Si O Si Si O O O O O O Hf O Hf Hf O O O O Hf Hf O Hf O O O O O O Hf Hf O O Hf Hf O O Hf O O Hf Hf O O O O Hf Hf O O Hf O O Hf O O O O O Hf O O Hf O Hf O Hf O O O O Hf O O O Hf O O O O Hf Al O O O O Ca Al Ca O", "tags": "011101000001011010001111010101010000000011110111101000111001010111011001112211222121221112221211221122122221111211211122121212111222221211221121111111111", "positions_angstrom": [[0.079, 10.281, 7.435], [8.241, 3.38, 12.552], [7.418, 5.815, 10.6], [0.543, 3.464, 9.543], [1.404, 2.57, 7.232], [7.012, 3.482, 8.836], [5.028, 10.358, 6.8], [2.867, 2.865, 5.121], [10.083, 4.404, 7.455], [9.795, 4.608, 5.844], [2.537, 8.238, 8.204], [8.378, 2.944, 9.469], [1.362, 2.436, 5.61], [9.198, 9.012, 11.978], [4.622, 0.587, 10.683], [9.0, 10.304, 5.276], [8.574, 6.946, 10.422], [5.268, 10.115, 8.379], [1.043, 3.939, 8.031], [8.203, 4.44, 5.492], [8.652, 9.304, 9.227], [6.02, 6.473, 11.073], [1.965, 1.968, 12.458], [0.353, 8.536, 9.994], [4.459, 1.349, 6.496], [8.909, 7.664, 14.386], [0.972, 0.906, 5.22], [4.503, 8.303, 10.021], [0.024, 10.211, 5.798], [1.941, 4.507, 11.62], [4.045, 9.175, 6.267], [4.53, 2.201, 10.437], [6.815, 3.069, 7.276], [0.403, 8.743, 5.277], [2.076, 5.134, 7.637], [9.358, 0.05, 8.488], [3.682, 5.298, 7.858], [0.218, 3.483, 5.083], [10.279, 6.094, 5.394], [7.656, 1.917, 5.157], [4.536, 6.747, 10.507], [0.871, 6.742, 12.468], [7.82, 4.707, 11.721], [3.028, 2.624, 9.936], [0.621, 7.326, 6.017], [4.158, 5.585, 9.392], [9.65, 2.802, 11.772], [5.266, 9.716, 9.919], [6.601, 9.683, 10.777], [2.228, 7.192, 5.806], [8.639, 9.002, 13.535], [4.264, 2.882, 5.968], [7.805, 0.562, 6.022], [8.265, 0.832, 7.567], [9.796, 2.568, 10.117], [5.774, 2.765, 9.628], [7.078, 5.071, 9.171], [6.435, 10.212, 6.017], [4.238, 3.925, 7.225], [1.866, 6.129, 11.434], [4.31, 6.599, 7.105], [1.51, 6.361, 9.838], [3.308, 7.849, 6.815], [2.582, 3.086, 11.482], [1.163, 7.649, 8.906], [9.972, 1.016, 9.677], [7.058, 3.302, 5.705], [9.281, 8.423, 10.468], [3.417, 6.633, 11.654], [5.545, 3.432, 5.088], [0.199, 7.421, 7.601], [8.482, 3.717, 14.133], [9.694, 7.143, 18.218], [4.873, 0.564, 13.54], [4.249, 3.746, 20.391], [0.367, 3.749, 21.866], [5.654, 8.986, 17.754], [3.074, 7.212, 16.777], [5.664, 5.501, 19.908], [3.134, 5.496, 20.103], [2.809, 0.244, 21.914], [7.062, 9.322, 13.486], [6.912, 1.995, 21.492], [0.399, 5.382, 17.764], [8.386, 5.496, 20.103], [6.913, 8.994, 21.492], [1.781, 5.679, 16.195], [1.7, 8.502, 15.942], [4.244, 2.894, 11.945], [8.058, 7.244, 21.915], [5.618, 3.749, 21.863], [5.662, 1.999, 19.906], [6.404, 0.302, 12.444], [1.664, 8.993, 21.493], [7.258, 2.099, 12.416], [9.822, 3.691, 18.3], [1.663, 5.495, 21.494], [4.25, 7.246, 20.392], [7.196, 9.152, 16.475], [9.527, 5.472, 16.208], [1.663, 1.995, 21.491], [0.367, 0.248, 21.865], [9.724, 8.926, 16.453], [9.5, 3.746, 20.391], [9.499, 7.247, 20.392], [0.367, 7.25, 21.868], [0.412, 2.0, 19.908], [1.741, 3.526, 17.586], [1.731, 0.165, 17.524], [8.32, 7.388, 16.543], [5.907, 5.515, 17.64], [3.136, 8.995, 20.103], [4.385, 5.679, 16.274], [0.467, 1.97, 17.8], [8.059, 0.244, 21.914], [4.551, 3.853, 18.198], [8.714, 0.201, 16.296], [2.217, 0.658, 14.82], [2.808, 7.242, 21.916], [3.135, 1.997, 20.102], [6.95, 7.22, 18.053], [8.385, 8.996, 20.103], [3.509, 1.876, 13.998], [2.809, 3.745, 21.917], [4.096, 9.053, 16.393], [9.499, 0.246, 20.39], [7.141, 1.222, 16.794], [5.643, 2.108, 17.62], [9.683, 0.258, 18.244], [4.248, 0.246, 20.39], [5.617, 0.25, 21.864], [0.414, 5.5, 19.909], [8.385, 1.997, 20.102], [5.616, 7.249, 21.867], [0.589, 8.911, 17.839], [0.414, 8.999, 19.907], [1.731, 7.222, 18.232], [4.845, 0.298, 18.266], [6.914, 5.495, 21.493], [5.664, 8.999, 19.908], [4.472, 7.291, 18.272], [10.039, 1.771, 16.061], [8.059, 3.745, 21.916], [3.222, 4.016, 16.334], [8.052, 4.482, 15.722], [7.038, 5.948, 15.838], [6.969, 3.822, 17.077], [2.756, 3.669, 14.489], [9.225, 10.382, 14.256], [0.44, 6.686, 14.518], [2.616, 10.046, 16.082], [0.2, 1.568, 13.858], [4.345, 2.263, 16.025]]}, "structure_after_r2SCAN": {"cell_angstrom": [10.5, 10.5, 27.0], "elements": "O Si Si O O Si Si O O Si O O Si O O O O O Si O O O O O O O O O Si O O Si O O O Si Si O O O Si O O O Si O O Si O O Si Si Si O Si O O O O Si O O Si Si Si O Si Si O O O O O O Hf O Hf Hf O O O O Hf Hf O Hf O O O O O O Hf Hf O O Hf Hf O O Hf O O Hf Hf O O O O Hf Hf O O Hf O O Hf O O O O O Hf O O Hf O Hf O Hf O O O O Hf O O O Hf O O O O Hf Al O O O O Ca Al Ca O", "tags": "011101000001011010001111010101010000000011110111101000111001010111011001112211222121221112221211221122122221111211211122121212111222221211221121111111111", "positions_angstrom": [[0.079, 10.281, 7.435], [8.283, 3.351, 12.484], [7.434, 5.799, 10.565], [0.585, 3.447, 9.538], [1.404, 2.57, 7.232], [7.051, 3.471, 8.82], [5.028, 10.358, 6.8], [2.867, 2.865, 5.121], [10.083, 4.404, 7.455], [9.795, 4.608, 5.844], [2.537, 8.238, 8.204], [8.442, 2.959, 9.409], [1.362, 2.436, 5.61], [9.198, 9.018, 11.868], [4.608, 0.565, 10.645], [9.0, 10.304, 5.276], [8.6, 6.909, 10.355], [5.268, 10.115, 8.379], [1.043, 3.939, 8.031], [8.203, 4.44, 5.492], [8.654, 9.272, 9.164], [6.046, 6.465, 11.053], [2.013, 1.915, 12.272], [0.366, 8.534, 9.963], [4.459, 1.349, 6.496], [8.997, 7.625, 14.227], [0.972, 0.906, 5.22], [4.498, 8.285, 10.014], [0.024, 10.211, 5.798], [1.98, 4.493, 11.555], [4.045, 9.175, 6.267], [4.577, 2.168, 10.37], [6.815, 3.069, 7.276], [0.403, 8.743, 5.277], [2.076, 5.134, 7.637], [9.358, 0.05, 8.488], [3.682, 5.298, 7.858], [0.218, 3.483, 5.083], [10.279, 6.094, 5.394], [7.656, 1.917, 5.157], [4.555, 6.732, 10.5], [0.87, 6.745, 12.367], [7.856, 4.69, 11.673], [3.107, 2.647, 9.828], [0.621, 7.326, 6.017], [4.172, 5.572, 9.387], [9.685, 2.778, 11.719], [5.256, 9.7, 9.909], [6.616, 9.664, 10.724], [2.228, 7.192, 5.806], [8.681, 8.968, 13.421], [4.264, 2.882, 5.968], [7.805, 0.562, 6.022], [8.265, 0.832, 7.567], [9.83, 2.551, 10.082], [5.857, 2.701, 9.612], [7.077, 5.059, 9.142], [6.435, 10.212, 6.017], [4.238, 3.925, 7.225], [1.896, 6.11, 11.383], [4.31, 6.599, 7.105], [1.536, 6.351, 9.796], [3.308, 7.849, 6.815], [2.624, 3.08, 11.366], [1.174, 7.644, 8.89], [9.978, 0.989, 9.681], [7.058, 3.302, 5.705], [9.289, 8.388, 10.39], [3.437, 6.614, 11.647], [5.545, 3.432, 5.088], [0.199, 7.421, 7.601], [8.598, 3.653, 14.041], [9.921, 7.118, 17.992], [4.927, 0.46, 13.432], [4.481, 3.716, 20.151], [0.599, 3.718, 21.626], [5.843, 8.96, 17.533], [3.291, 7.188, 16.53], [5.896, 5.47, 19.668], [3.367, 5.465, 19.863], [3.041, 0.214, 21.674], [7.102, 9.258, 13.435], [7.145, 1.964, 21.252], [0.618, 5.338, 17.536], [8.618, 5.466, 19.863], [7.146, 8.964, 21.252], [1.984, 5.666, 15.972], [1.913, 8.482, 15.696], [4.285, 2.89, 11.86], [8.29, 7.214, 21.675], [5.85, 3.718, 21.623], [5.894, 1.968, 19.666], [6.49, 0.259, 12.399], [1.896, 8.963, 21.253], [7.276, 2.097, 12.344], [10.041, 3.657, 18.06], [1.896, 5.464, 21.254], [4.482, 7.216, 20.152], [7.424, 9.143, 16.334], [9.734, 5.448, 16.009], [1.895, 1.965, 21.251], [0.6, 0.218, 21.625], [9.944, 8.885, 16.207], [9.733, 3.715, 20.151], [9.732, 7.217, 20.152], [0.599, 7.22, 21.628], [0.645, 1.969, 19.668], [1.949, 3.498, 17.348], [1.951, 0.133, 17.301], [8.51, 7.358, 16.374], [6.094, 5.494, 17.424], [3.368, 8.964, 19.863], [4.595, 5.656, 16.018], [0.696, 1.936, 17.566], [8.291, 0.214, 21.674], [4.74, 3.832, 17.954], [8.895, 0.188, 16.122], [2.307, 0.624, 14.62], [3.04, 7.212, 21.676], [3.367, 1.967, 19.862], [7.145, 7.192, 17.865], [8.617, 8.966, 19.863], [3.604, 1.84, 13.82], [3.042, 3.714, 21.677], [4.301, 9.034, 16.16], [9.731, 0.216, 20.15], [7.292, 1.226, 16.462], [5.828, 2.086, 17.374], [9.893, 0.229, 18.014], [4.481, 0.216, 20.15], [5.849, 0.22, 21.624], [0.647, 5.47, 19.669], [8.618, 1.966, 19.862], [5.849, 7.219, 21.627], [0.804, 8.881, 17.602], [0.646, 8.969, 19.667], [1.964, 7.212, 17.994], [5.057, 0.274, 18.029], [7.146, 5.464, 21.253], [5.896, 8.968, 19.668], [4.681, 7.253, 18.027], [10.23, 1.745, 15.855], [8.292, 3.714, 21.676], [3.412, 4.011, 16.091], [8.259, 4.441, 15.603], [7.243, 5.9, 15.676], [7.178, 3.786, 16.939], [2.873, 3.639, 14.278], [9.287, 10.365, 14.086], [0.599, 6.832, 14.431], [2.82, 10.021, 15.847], [0.284, 1.544, 13.662], [4.508, 2.238, 15.783]]}, "run_times": ["melt and quench of 2 cells with the learned potential PET-MAD, 64 runs (153 atoms): 3,004 to 7,152 s each on 4 vCPUs (AMD EPYC).", "r²SCAN relaxation, 128 runs (153 atoms): 80 to 699 s each on 16 vCPUs (AMD EPYC, Intel Xeon).", "HSE06 single point, 4 runs (153 atoms): 375 to 753 s each on 16 vCPUs (AMD EPYC, Intel Xeon)."]}